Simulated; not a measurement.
{"material": "amorphous In₈₇Ge₁₃ oxide", "nominal_atomic_percent": {"Ge": 5.07, "In": 33.92, "O": 61.01}, "how_its_cells_were_made": "The learned potential PET-MAD-S 1.6 cooled 6 melts of about 100 atoms (starting temperature 3000 to 3500 K) at 67 to 230 K/ps, with its pressure corrected to DFT's, to 45% of their starting temperature, and then to 300 K in a few ps. VASP, in r²SCAN+rVV10 without spin, then relaxed each glass's atoms and volume at 0 K. Springs kept the hot anions from pairing. So fast a quench leaves more disorder than a real glass has, and the composition may really crystallise or unmix.", "cell": "Number 2 of 6. One cell's values scatter about the glass's.", "atoms_in_the_cell": {"Ge": 5, "In": 34, "O": 61}, "structure": {"method": "A learned potential's quench, last relaxed in r²SCAN+rVV10 by our DFT code.", "cubic_cell_side_angstrom": 10.949, "positions_angstrom": {"Ge": [[5.59, 0.37, 0.83], [9.07, 0.6, 5.06], [1.33, 8.62, 6.78], [10.35, 9.7, 2.7], [6.83, 7.51, 2.89]], "In": [[6.79, 7.77, 6.23], [0.97, 4.88, 5.14], [9.78, 7.7, 4.94], [1.34, 6.15, 0.45], [1.73, 3.89, 8.19], [2.69, 0.19, 2.39], [0.69, 2.21, 3.02], [4.14, 6.14, 9.55], [3.79, 2.22, 5.44], [0.9, 1.28, 10.1], [7.98, 2.38, 2.17], [7.17, 5.53, 8.46], [6.14, 10.77, 3.89], [2.14, 7.82, 3.77], [8.9, 0.12, 10.67], [6.66, 0.67, 7.13], [4.21, 8.0, 1.27], [3.55, 4.94, 3.1], [6.68, 2.67, 9.59], [6.24, 5.18, 1.0], [4.33, 5.72, 6.16], [9.28, 5.08, 2.74], [3.45, 3.06, 0.35], [9.27, 7.64, 0.22], [9.59, 9.57, 8.03], [9.62, 2.82, 7.27], [4.14, 9.45, 6.53], [1.55, 9.02, 9.82], [6.19, 8.79, 9.61], [6.7, 3.59, 5.11], [3.92, 0.82, 8.84], [10.35, 6.28, 8.04], [1.25, 0.96, 6.23], [9.63, 4.11, 10.48]], "O": [[5.4, 6.5, 2.65], [0.35, 7.96, 0.23], [0.3, 10.08, 6.73], [2.62, 2.46, 9.42], [10.27, 5.53, 0.98], [0.37, 1.94, 8.0], [2.7, 8.69, 7.9], [7.67, 3.66, 0.46], [5.15, 9.79, 0.18], [10.66, 10.47, 9.67], [3.25, 0.55, 6.8], [5.01, 1.63, 10.68], [2.99, 7.64, 10.49], [0.49, 0.06, 2.4], [6.56, 5.29, 6.44], [5.64, 7.07, 10.93], [8.26, 9.09, 9.77], [10.77, 4.57, 6.91], [2.07, 3.19, 6.19], [4.82, 7.64, 5.63], [7.98, 0.86, 3.68], [7.73, 7.37, 4.37], [5.3, 10.19, 8.26], [8.83, 6.24, 9.57], [10.55, 1.58, 5.04], [7.29, 0.75, 1.02], [9.86, 3.06, 2.53], [2.89, 4.93, 10.76], [0.24, 8.12, 8.37], [8.39, 3.76, 8.67], [9.56, 9.89, 4.32], [5.71, 1.55, 5.12], [6.27, 9.12, 2.6], [9.21, 9.54, 1.39], [0.6, 7.19, 6.03], [8.6, 10.83, 6.62], [6.17, 9.89, 5.77], [10.04, 2.04, 10.81], [4.84, 0.67, 2.39], [0.42, 4.98, 9.49], [3.23, 5.39, 7.85], [2.65, 6.59, 2.11], [4.63, 4.09, 4.82], [2.34, 9.16, 5.34], [2.71, 6.04, 4.79], [7.93, 6.7, 1.71], [3.19, 9.21, 2.57], [8.83, 7.77, 6.9], [7.38, 4.13, 3.21], [2.49, 10.83, 10.12], [5.96, 7.27, 8.2], [5.76, 4.63, 9.78], [1.6, 4.05, 3.3], [8.13, 2.29, 5.99], [10.08, 5.67, 4.46], [4.75, 3.89, 1.75], [2.01, 1.84, 1.25], [2.33, 1.24, 4.2], [0.09, 8.14, 3.19], [7.7, 0.91, 9.09], [5.41, 2.16, 7.92]]}}, "density": {"method": "The volume that VASP's r²SCAN+rVV10 gave after the learned potential's quench.", "known_error": "It was 4% from the measured density (root mean square) in 45 oxide glasses and dense films.", "g_per_cm3": 6.63}, "thermal_conductivity": {"method": "Calculated by the harmonic theory of Allen and Feldman, in r²SCAN+rVV10 without spin, by our plane-wave PAW DFT code. That relaxed the cell's atoms again at its volume, to 0.003 eV/Å, and found its force constants by perturbation theory, at 500 eV and Γ. They were interpolated to 4×4×4 wavevectors, with the long-ranged forces of the Born charges. A mode's diffusivity sums its couplings to the others by the heat flux, and we gave that sum's delta function a Gaussian's standard deviation of 1 meV, which is four spacings of the lower half of the modes. The modes have Bose–Einstein statistics, and the structure is frozen at every temperature. Anharmonicity, the long free paths of sound waves, any electrons' heat and a film's interfaces are left out.", "known_error": "It usually reads low, and it failed its check on films. For about 55 bulk oxide glasses at room temperature, it gave a median 0.8 of the measured value, and 0.65 to 1.1 for eight in ten. About a quarter of those were measured as diffusivities, which we multiplied by our own heat capacities. For 19 oxide and nitride films the median was 0.8 too, but that range was 0.5 to 1.6, and it predicted the changes between one laboratory's films no better than assuming none. In–Zn and In–Ga–Zn oxides read 0.45 to 0.75, and no oxide of Hf or Zr could be checked. Other temperatures are nearly unchecked, and the cold values can be much lower still, as Si₃N₄'s was at 100 K.", "at_300_k_w_per_m_k": 0.774, "along_x_y_and_z_at_300_k_w_per_m_k": [0.789, 0.776, 0.755], "by_temperature_w_per_m_k": {"100 K": 0.447, "150 K": 0.581, "200 K": 0.672, "250 K": 0.732, "300 K": 0.774, "400 K": 0.823, "500 K": 0.849, "600 K": 0.865}}, "dielectric_response": {"method": "Perturbation theory in r²SCAN+rVV10 by our DFT code, on a shifted 2×2×2 mesh, with the ions' part from the harmonic modes at Γ. One soft mode can dominate that part in a cell.", "known_error": "These weren't themselves checked against measurements. In 356 oxide cells both constants were a median 2% above those of a method in VASP, whose static constant erred by about 25% against measured oxides. That one was 1.6 to 1.8 times too high for five of nine films with much La or Zr, and only 0.4 to 0.6 of the four highest measured constants, those of Nb₂O₅, SrTa₂O₆, LaLuO₃ and a bismuth borate.", "electronic_dielectric_constant": 4.33, "static_dielectric_constant": 15.0, "mean_born_charges_e": {"Ge": 3.46, "In": 3.27, "O": -2.11}}, "notes_on_the_results": {"remarks": ["1 of the 6 melts showed Bragg peaks at first, and ended amorphous only when cooled again, faster."]}, "run_times": ["r²SCAN+rVV10 relaxation, perturbation theory with a field and Allen–Feldman sums in our DFT code (100 atoms): 916 s on 16 vCPUs (Intel Xeon)."]}